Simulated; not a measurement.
{"formula": "CsTl2NbBr8", "space_group": "P2/m", "property": "relaxed structure and formation energy", "method": {"name": "r²SCAN+rVV10", "program": "our DFT code"}, "notes": ["The values with spin–orbit coupling rest on a further run, with no atom moved. All the others leave it out. In our tests on six compounds, our DFT code and VASP differed by 0.01 eV per atom on average in the coupling's effect on the formation energy.", "The hull is built from a list of measured and predicted phases of these elements, in the same method. Most of those were relaxed by a learned potential and then loosely by DFT, which in a few left the potential's cell as it was.", "In our tests the cohesive energies of 22 transition metals missed by 0.4 eV per atom on average, and a compound carries its elements' errors in proportion.", "Without spin–orbit coupling, which lowers free atoms of Tl, Pb, Bi and Po, the cohesive energy is too high.", "A label such as Br1 counts that element's sites, in the structure's order.", "Our list of phases has no other structure of this formula, so none was compared."], "caution": "Some of these results are doubtful; see the notes after them.", "values": {"formation_energy_eV_per_atom": -1.132, "energy_above_hull_meV_per_atom": 73, "cohesive_energy_eV_per_atom": 3.14, "band_gap_eV": 0.79, "gap_is_direct": false, "least_direct_gap_eV": 0.8, "density_g_per_cm3": 5.01, "volume_Å3_per_atom": 35.16, "magnetic_order": "none", "formation_energy_with_spin_orbit_eV_per_atom": -1.105, "band_gap_with_spin_orbit_eV": 0.77, "least_direct_gap_with_spin_orbit_eV": 0.78, "dimensions_of_bonding": 3, "is_polar": false, "nearest_neighbours_Å": {"Nb–Br": 2.51, "Tl–Br": 3.04, "Cs–Br": 3.68}, "neighbours": {"Cs": "8 Br (4 at 3.68, 2 at 3.69 and 2 at 3.76 Å)", "Tl": "6 Br (2 at 3.04, 2 at 3.35 and 2 at 3.37 Å)", "Nb": "6 Br (2 at 2.51 and 4 at 2.55 Å) [NbBr₆ octahedron]", "Br1": "2 Tl at 3.04 Å (98° apart) and 2 Cs at 3.69 and 3.76 Å", "Br2": "1 Nb at 2.51 Å and 2 Tl at 3.37 Å", "Br3": "1 Nb at 2.55 Å, 1 Tl at 3.35 Å and 1 Cs at 3.68 Å"}, "lowest_mixture_of_other_formulas": [{"formula": "CsNbBr6", "space_group": "C2/c", "share_of_atoms": 0.667, "formation_energy_eV_per_atom": -1.329, "structure_is_from": "Alexandria"}, {"formula": "TlBr", "space_group": "Pm-3m", "share_of_atoms": 0.333, "formation_energy_eV_per_atom": -0.954, "structure_is_from": "the Materials Project"}], "energy_above_that_mixture_meV_per_atom": 73}, "structure": {"cell": {"a": 6.255, "b": 10.028, "c": 7.466, "beta": 115.7}, "sites": [["Cs", "1a", 0, 0, 0], ["Tl", "2k", 0, 0.2293, 0.5], ["Nb", "1b", 0, 0.5, 0], ["Br", "2m", 0.3384, 0, 0.7], ["Br", "2n", 0.2204, 0.5, 0.7884], ["Br", "4o", 0.2755, 0.3203, 0.2223]], "relaxed_in": "r²SCAN+rVV10", "before_relaxation": {"source": "a calculated one from the Alexandria database", "space_group": "P2/m", "cell": {"a": 6.589, "b": 10.068, "c": 8.055, "beta": 113.96}, "sites": [["Cs", "1a", 0, 0, 0], ["Tl", "2k", 0, 0.2305, 0.5], ["Nb", "1b", 0, 0.5, 0], ["Br", "2m", 0.3035, 0, 0.7072], ["Br", "2n", 0.2267, 0.5, 0.8105], ["Br", "4o", 0.2529, 0.3207, 0.2094]]}}, "notes_on_the_results": {"notes": ["DFT reaches this structure both by itself and after a learned potential has taken the relaxation's first steps. No distortion of lower symmetry was looked for, except any that an order of spins or orbitals brings, so the crystal may be unstable against one.", "Through its 6 Br, Tl shares edges with 2 Tl and 2 Nb. Through its 6 Br, Nb shares edges with 4 Tl. That count leaves out Cs.", "The formation energy is relative to bcc Cs, hcp Tl, bcc Nb and solid Br₂.", "No moments survive from a start with parallel spins.", "The band gap is indirect, from the zone-boundary point k = (0.5, 0, 0) to the zone-boundary point k = (0.5, 0.5, 0). The least direct gap lies at the zone-boundary point k = (0.5, 0, 0). Here k is in the reciprocal axes of the conventional cell.", "At its size, the gap in r²SCAN+rVV10 is typically 20 to 40% too narrow, by our tests, and can be under half the real one."], "on_the_method": {"known_error": "On compounds with a large volume per atom in our tests, it missed measured formation enthalpies by 0.06 eV per atom and volumes by 1.7% on average. Its competing phases and elements may have used any of our builds. Put on one zero, their energies agreed within 0.13 meV per atom in nine of ten, but about one magnetic run in fifty ended in another state."}}, "run_times": {"relaxation_and_ground_state": ["The learned potential PET-MAD, first guess at the structure, which DFT may not use (12 atoms): 15 s on 4 vCPUs (AMD EPYC).", "Our DFT code, r²SCAN+rVV10 single point, 3 runs (12 atoms): from 13 s (32 k-points) to 20 s (24 k-points, spin-polarised) on 4 vCPUs (Intel Xeon), summing to 48 s.", "Our DFT code, r²SCAN+rVV10 single point, 2 runs (12 atoms, 128 k-points): 14 to 16 s each on 16 vCPUs (Intel Xeon).", "Our DFT code, r²SCAN+rVV10 relaxation, 5 runs (12 atoms): from 12 s (24 k-points, 2 steps) to 18 s (48 k-points, 6 steps) on 16 vCPUs (Intel Xeon), summing to 78 s.", "Our DFT code, r²SCAN+rVV10 single point with band energies, 2 runs (12 atoms, 60 k-points): 11 s (bands at 43 k-points) and 12 s (bands at 124 k-points) on 16 vCPUs (Intel Xeon).", "Our DFT code, r²SCAN+rVV10+SOC single point with band energies (12 atoms, 32 k-points, bands at 10 k-points): 16 s on 16 vCPUs (Intel Xeon).", "Together these used 43 vCPU-minutes."]}}